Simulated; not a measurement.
{"formula": "Ba6SnO2", "space_group": "C2/m", "property": "orbital make-up of the electronic states", "method": {"name": "r²SCAN+rVV10, with Löwdin's projections of the states", "program": "our DFT code", "known_error": "In our tests on 61 crystals, our DFT code and VASP agreed within 0.05 eV on a centre and 1 point on a share nine times in ten, but another choice of orbitals often changes a share by 10 to 60% of itself, and typically moves a centre by 0.1 eV, or by 0.3 for an early metal's d and 0.7 for a metal's p."}, "notes": ["Our DFT code projects the states on free atoms' orbitals, made orthogonal by Löwdin's method, and our own script averages over energy, so counts and shares are approximate.", "The values leave out spin–orbit coupling."], "caution": "The crystal's structure or ground state is in some doubt; see the notes after the results.", "values": {"filled_shells": null, "shares_at_the_fermi_level_percent": null}, "structure": {"cell": {"a": 15.13, "b": 5.637, "c": 10.974, "beta": 128.05}, "sites": [["Ba", "4i", 0.009, 0, 0.3221], ["Ba", "4i", 0.2871, 0, 0.1337], ["Ba", "4i", 0.3363, 0, 0.7799], ["Sn", "2a", 0, 0, 0], ["O", "4i", 0.1989, 0, 0.8437]], "relaxed_in": "r²SCAN+rVV10", "starting_structure": "a calculated one from the Alexandria database"}, "ground_state": {"method": "r²SCAN+rVV10", "program": "our DFT code", "energy_above_hull_meV_per_atom": 110, "magnetic_order": "ferromagnetic", "kind_of_order_is_decided_in_this_method": false}, "notes_on_the_results": {"notes": ["A run for this analysis departs from the ground state's: a moment differs by 1.69 μB. So one of the two isn't converged, or they are in different states. For that reason its figures, which follow, don't count as the crystal's values. Filled states per atom, of the shells that this analysis covers, with their centre, and in brackets their mean energies around the 10% and the 90% mark: Ba 5p, 5.9 electrons at −14.55 eV (−14.98 to −14.05); Sn 5s, 1.8 electrons at −6.91 eV (−6.99 to −6.15); Sn 5p, 4.2 electrons at −1.54 eV (−1.92 to −0.95); O 2p, 5.3 electrons at −4.21 eV (−4.62 to −3.93). Energies are from the Fermi level, and states are counted down to −12 eV, or −17 for Ba 5p and Sn 5s. A shell may have gaps between its marks, and a little weight in a distant band can pull either one far out.", "A run for this analysis departs from the ground state's: a moment differs by 1.69 μB. So one of the two isn't converged, or they are in different states. For that reason its figures, which follow, don't count as the crystal's values. States at the Fermi level, per eV and per atom of each element: Ba 5d 0.443, Sn 5s 0.012, Sn 5p 0.083 and O 2p 0.024. So the states there are 79% Ba 5d, 2% Sn 5p, 1% O 2p and 17% in other orbitals. The d shell of Ba is wide enough to take in part of its neighbours' states, so its share can be too high. All the states, of both spins, per eV and atom: 0.375 at the Fermi level. Below it they average 0.427 over 0.3 eV and 0.456 over 1.5 eV, and above it 0.869 and 1.001. Averaged over about 0.1 eV, the curve that gives those means has 0.696 at its own Fermi level, so the figures at the Fermi level depend much on how the states are smeared and sampled. Within 1.5 eV of the Fermi level, and averaged over about 0.1 eV, that density is highest (1.22) at +0.95 eV. It is lowest (0.20) at −1.05 eV.", "The remaining notes are on the crystal's structure and ground state.", "The magnetic order is undecided, since no order with opposed spins was tried. DFT often gives a metal weak moments that the real one lacks, so this one's may not be real."]}, "run_times": {"this_property": ["Our DFT code, r²SCAN+rVV10 single point with density of states, 6 runs (9 atoms, 13×13×13 k-mesh for the density of states, spin-polarised): from 7.1 min (7×7×7 k-mesh) to 14 min (11×11×11 k-mesh) on 16 vCPUs (AMD EPYC), summing to 54 min.", "Our DFT code, r²SCAN+rVV10 single point with density of states, 2 runs (9 atoms, 11×11×11 k-mesh, 13×13×13 k-mesh for the density of states, spin-polarised): 6.2 to 26 min each on 32 vCPUs.", "Together these used 31 vCPU-hours.", "Of these, the runs added for the analysis of the shells (methods run: r²SCAN+rVV10) used 21 vCPU-hours.", "Of these, the runs added for the analysis of the Fermi level (methods run: r²SCAN+rVV10) used 10 vCPU-hours.", "A calculation may also rest on runs that weren't added for it."]}}